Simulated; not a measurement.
{"series": "On MgF₂(110), one Mg atom takes one acac after another", "what_changes": "their number", "about": "These values are gathered from the members' own records, and the series may have further members that aren't given here. A pair of members is compared in the methods that have both. The methods disagree on it if two put it in opposite orders, each by more than any stated margin, and it's otherwise too close to tell if one is within that margin. Signs are counted likewise. A percentage is null where the mean size is within the margin. Agreement between methods doesn't show that they're right.", "quantities": [{"quantity": "the energy to take up the last ligand from its acid, in eV", "methods_and_checks": ["A model of a step in thermal atomic layer etching. Materials and reagents are varied systematically, so this pair needn't be a known or workable etch. Each value is the energy of its equation's right side less the left, so a large positive one is a very unfavourable step. What isn't in square brackets is a gas. Each gas is the one written molecule, though some would condense or form dimers, as those of Al and Ga do strongly. Plane-wave PAW DFT, with no zero-point terms. Learned potentials proposed the structures, r²SCAN+rVV10 converged them, and any other method is a single point on those. RPBE has no dispersion term, so can put a state that dispersion binds, as it does a large adsorbed molecule, far too high. This sort missed our check against the temperatures at which chlorosilanes and TiCl₄ begin to etch fluoride powders, which tests only an order. Over 17 cases, the energy of an atom's whole removal from one flat face in r²SCAN+rVV10 put 28 of 38 like pairs (74%) in the measured order, where the mark was 75% and chance gives 50%. Those cases rest on seven slabs, and no other ligand or sort of surface was tested. With two or more ligands on the atom, one search alone can miss a far lower form. "], "members": [{"member": "1", "note": "[surface] + Hacac → [Mg with 1 acac] + HF. acac is acetylacetonate.", "r²SCAN+rVV10": -0.35, "HSE06-D3(BJ)": -0.45, "rev-vdW-DF2": -0.22, "RPBE": 0.4, "ωB97M-V": -0.45}, {"member": "2", "note": "[Mg with 1 acac] + Hacac → [Mg with 2 acac] + HF. acac is acetylacetonate. By a learned potential, the surface with 2 acac on its Mg atom and 2 F fewer is metastable by about 1.1 eV.", "r²SCAN+rVV10": 0.22, "HSE06-D3(BJ)": 0.22, "rev-vdW-DF2": 0.3, "RPBE": 1.34, "ωB97M-V": 0.08}], "agreement": {"margin": 0.03, "all methods but RPBE": {"on_each_member's_sign": {"agree": 2, "disagree": 0}, "on_each_pair's_order": {"agree": 1, "disagree": 0}}, "all methods": {"on_each_member's_sign": {"agree": 1, "disagree": 1}, "on_each_pair's_order": {"agree": 1, "disagree": 0}}, "HSE06-D3(BJ) against r²SCAN+rVV10": {"on_each_member's_sign": {"agree": 2, "disagree": 0}, "on_each_pair's_order": {"agree": 1, "disagree": 0}, "mean_difference": -0.05, "mean_absolute_difference_as_percent_of_the_mean_size": 17.5, "mean_absolute_difference_in_changes_between_members_as_percent_of_their_mean_size": 17.5}, "rev-vdW-DF2 against r²SCAN+rVV10": {"on_each_member's_sign": {"agree": 2, "disagree": 0}, "on_each_pair's_order": {"agree": 1, "disagree": 0}, "mean_difference": 0.105, "mean_absolute_difference_as_percent_of_the_mean_size": 36.8, "mean_absolute_difference_in_changes_between_members_as_percent_of_their_mean_size": 8.8}, "ωB97M-V against r²SCAN+rVV10": {"on_each_member's_sign": {"agree": 2, "disagree": 0}, "on_each_pair's_order": {"agree": 1, "disagree": 0}, "mean_difference": -0.12, "mean_absolute_difference_as_percent_of_the_mean_size": 42.1, "mean_absolute_difference_in_changes_between_members_as_percent_of_their_mean_size": 7.0}, "RPBE against r²SCAN+rVV10": {"on_each_member's_sign": {"agree": 1, "disagree": 1}, "on_each_pair's_order": {"agree": 1, "disagree": 0}, "mean_difference": 0.935, "mean_absolute_difference_as_percent_of_the_mean_size": 328.1, "mean_absolute_difference_in_changes_between_members_as_percent_of_their_mean_size": 64.9}}}, {"quantity": "the energy for the atom to leave with its ligands, in eV", "methods_and_checks": ["A model of a step in thermal atomic layer etching. Materials and reagents are varied systematically, so this pair needn't be a known or workable etch. Each value is the energy of its equation's right side less the left, so a large positive one is a very unfavourable step. What isn't in square brackets is a gas. Each gas is the one written molecule, though some would condense or form dimers, as those of Al and Ga do strongly. Plane-wave PAW DFT, with no zero-point terms. Learned potentials proposed the structures, r²SCAN+rVV10 converged them, and any other method is a single point on those. RPBE has no dispersion term, so can put a state that dispersion binds, as it does a large adsorbed molecule, far too high. This sort missed our check against the temperatures at which chlorosilanes and TiCl₄ begin to etch fluoride powders, which tests only an order. Over 17 cases, the energy of an atom's whole removal from one flat face in r²SCAN+rVV10 put 28 of 38 like pairs (74%) in the measured order, where the mark was 75% and chance gives 50%. Those cases rest on seven slabs, and no other ligand or sort of surface was tested. With two or more ligands on the atom, one search alone can miss a far lower form. "], "members": [{"member": "1", "note": "[Mg with 1 acac] → [vacancy] + MgF(acac). In r²SCAN+rVV10 the vacancy can heal by 1.0 eV.", "r²SCAN+rVV10": 5.68, "HSE06-D3(BJ)": 5.49, "rev-vdW-DF2": 4.89, "RPBE": 3.28, "ωB97M-V": 5.5}, {"member": "2", "note": "[Mg with 2 acac] → [vacancy] + Mg(acac)₂. By a learned potential, the surface with 2 acac on its Mg atom and 2 F fewer is metastable by about 1.1 eV. In r²SCAN+rVV10 the vacancy can heal by 1.0 eV.", "r²SCAN+rVV10": 4.75, "HSE06-D3(BJ)": 4.55, "rev-vdW-DF2": 4.0, "RPBE": 1.42, "ωB97M-V": 4.68}], "agreement": {"margin": 0.03, "all methods but RPBE": {"on_each_member's_sign": {"agree": 2, "disagree": 0}, "on_each_pair's_order": {"agree": 1, "disagree": 0}}, "all methods": {"on_each_member's_sign": {"agree": 2, "disagree": 0}, "on_each_pair's_order": {"agree": 1, "disagree": 0}}, "HSE06-D3(BJ) against r²SCAN+rVV10": {"on_each_member's_sign": {"agree": 2, "disagree": 0}, "on_each_pair's_order": {"agree": 1, "disagree": 0}, "mean_difference": -0.195, "mean_absolute_difference_as_percent_of_the_mean_size": 3.7, "mean_absolute_difference_in_changes_between_members_as_percent_of_their_mean_size": 1.1}, "rev-vdW-DF2 against r²SCAN+rVV10": {"on_each_member's_sign": {"agree": 2, "disagree": 0}, "on_each_pair's_order": {"agree": 1, "disagree": 0}, "mean_difference": -0.77, "mean_absolute_difference_as_percent_of_the_mean_size": 14.8, "mean_absolute_difference_in_changes_between_members_as_percent_of_their_mean_size": 4.3}, "ωB97M-V against r²SCAN+rVV10": {"on_each_member's_sign": {"agree": 2, "disagree": 0}, "on_each_pair's_order": {"agree": 1, "disagree": 0}, "mean_difference": -0.125, "mean_absolute_difference_as_percent_of_the_mean_size": 2.4, "mean_absolute_difference_in_changes_between_members_as_percent_of_their_mean_size": 11.8}, "RPBE against r²SCAN+rVV10": {"on_each_member's_sign": {"agree": 2, "disagree": 0}, "on_each_pair's_order": {"agree": 1, "disagree": 0}, "mean_difference": -2.87, "mean_absolute_difference_as_percent_of_the_mean_size": 54.9, "mean_absolute_difference_in_changes_between_members_as_percent_of_their_mean_size": 100.0}}}, {"quantity": "the energy of the whole removal from this site, in eV", "methods_and_checks": ["A model of a step in thermal atomic layer etching. Materials and reagents are varied systematically, so this pair needn't be a known or workable etch. Each value is the energy of its equation's right side less the left, so a large positive one is a very unfavourable step. What isn't in square brackets is a gas. Each gas is the one written molecule, though some would condense or form dimers, as those of Al and Ga do strongly. Plane-wave PAW DFT, with no zero-point terms. Learned potentials proposed the structures, r²SCAN+rVV10 converged them, and any other method is a single point on those. RPBE has no dispersion term, so can put a state that dispersion binds, as it does a large adsorbed molecule, far too high. This sort missed our check against the temperatures at which chlorosilanes and TiCl₄ begin to etch fluoride powders, which tests only an order. Over 17 cases, the energy of an atom's whole removal from one flat face in r²SCAN+rVV10 put 28 of 38 like pairs (74%) in the measured order, where the mark was 75% and chance gives 50%. Those cases rest on seven slabs, and no other ligand or sort of surface was tested. With two or more ligands on the atom, one search alone can miss a far lower form. "], "members": [{"member": "1", "note": "[surface] + Hacac → [vacancy] + MgF(acac) + HF. In r²SCAN+rVV10 the vacancy can heal by 1.0 eV.", "r²SCAN+rVV10": 5.33, "HSE06-D3(BJ)": 5.04, "rev-vdW-DF2": 4.67, "RPBE": 3.68, "ωB97M-V": 5.05}, {"member": "2", "note": "[surface] + 2 Hacac → [vacancy] + Mg(acac)₂ + 2 HF. In r²SCAN+rVV10 the vacancy can heal by 1.0 eV.", "r²SCAN+rVV10": 4.62, "HSE06-D3(BJ)": 4.32, "rev-vdW-DF2": 4.08, "RPBE": 3.16, "ωB97M-V": 4.32}], "agreement": {"margin": 0.03, "all methods but RPBE": {"on_each_member's_sign": {"agree": 2, "disagree": 0}, "on_each_pair's_order": {"agree": 1, "disagree": 0}}, "all methods": {"on_each_member's_sign": {"agree": 2, "disagree": 0}, "on_each_pair's_order": {"agree": 1, "disagree": 0}}, "HSE06-D3(BJ) against r²SCAN+rVV10": {"on_each_member's_sign": {"agree": 2, "disagree": 0}, "on_each_pair's_order": {"agree": 1, "disagree": 0}, "mean_difference": -0.295, "mean_absolute_difference_as_percent_of_the_mean_size": 5.9, "mean_absolute_difference_in_changes_between_members_as_percent_of_their_mean_size": 1.4}, "rev-vdW-DF2 against r²SCAN+rVV10": {"on_each_member's_sign": {"agree": 2, "disagree": 0}, "on_each_pair's_order": {"agree": 1, "disagree": 0}, "mean_difference": -0.6, "mean_absolute_difference_as_percent_of_the_mean_size": 12.1, "mean_absolute_difference_in_changes_between_members_as_percent_of_their_mean_size": 16.9}, "ωB97M-V against r²SCAN+rVV10": {"on_each_member's_sign": {"agree": 2, "disagree": 0}, "on_each_pair's_order": {"agree": 1, "disagree": 0}, "mean_difference": -0.29, "mean_absolute_difference_as_percent_of_the_mean_size": 5.8, "mean_absolute_difference_in_changes_between_members_as_percent_of_their_mean_size": 2.8}, "RPBE against r²SCAN+rVV10": {"on_each_member's_sign": {"agree": 2, "disagree": 0}, "on_each_pair's_order": {"agree": 1, "disagree": 0}, "mean_difference": -1.55, "mean_absolute_difference_as_percent_of_the_mean_size": 31.3, "mean_absolute_difference_in_changes_between_members_as_percent_of_their_mean_size": 26.8}}}, {"quantity": "the energy of the whole removal from the bulk crystal, in eV", "methods_and_checks": ["A model of a step in thermal atomic layer etching. Materials and reagents are varied systematically, so this pair needn't be a known or workable etch. Each value is the energy of its equation's right side less the left, so a large positive one is a very unfavourable step. What isn't in square brackets is a gas. Each gas is the one written molecule, though some would condense or form dimers, as those of Al and Ga do strongly. Plane-wave PAW DFT, with no zero-point terms. Learned potentials proposed the structures, r²SCAN+rVV10 converged them, and any other method is a single point on those. RPBE has no dispersion term, so can put a state that dispersion binds, as it does a large adsorbed molecule, far too high. This sort missed our check against the temperatures at which chlorosilanes and TiCl₄ begin to etch fluoride powders, which tests only an order. Over 17 cases, the energy of an atom's whole removal from one flat face in r²SCAN+rVV10 put 28 of 38 like pairs (74%) in the measured order, where the mark was 75% and chance gives 50%. Those cases rest on seven slabs, and no other ligand or sort of surface was tested. With two or more ligands on the atom, one search alone can miss a far lower form. "], "members": [{"member": "1", "note": "[Mg's share of the crystal] + Hacac → MgF(acac) + HF.", "r²SCAN+rVV10": 3.5, "HSE06-D3(BJ)": 3.33, "rev-vdW-DF2": 3.07, "RPBE": 2.34, "ωB97M-V": 3.28}, {"member": "2", "note": "[Mg's share of the crystal] + 2 Hacac → Mg(acac)₂ + 2 HF.", "r²SCAN+rVV10": 2.78, "HSE06-D3(BJ)": 2.6, "rev-vdW-DF2": 2.48, "RPBE": 1.83, "ωB97M-V": 2.54}], "agreement": {"margin": 0.03, "all methods but RPBE": {"on_each_member's_sign": {"agree": 2, "disagree": 0}, "on_each_pair's_order": {"agree": 1, "disagree": 0}}, "all methods": {"on_each_member's_sign": {"agree": 2, "disagree": 0}, "on_each_pair's_order": {"agree": 1, "disagree": 0}}, "HSE06-D3(BJ) against r²SCAN+rVV10": {"on_each_member's_sign": {"agree": 2, "disagree": 0}, "on_each_pair's_order": {"agree": 1, "disagree": 0}, "mean_difference": -0.175, "mean_absolute_difference_as_percent_of_the_mean_size": 5.6, "mean_absolute_difference_in_changes_between_members_as_percent_of_their_mean_size": 1.4}, "rev-vdW-DF2 against r²SCAN+rVV10": {"on_each_member's_sign": {"agree": 2, "disagree": 0}, "on_each_pair's_order": {"agree": 1, "disagree": 0}, "mean_difference": -0.365, "mean_absolute_difference_as_percent_of_the_mean_size": 11.6, "mean_absolute_difference_in_changes_between_members_as_percent_of_their_mean_size": 18.1}, "ωB97M-V against r²SCAN+rVV10": {"on_each_member's_sign": {"agree": 2, "disagree": 0}, "on_each_pair's_order": {"agree": 1, "disagree": 0}, "mean_difference": -0.23, "mean_absolute_difference_as_percent_of_the_mean_size": 7.3, "mean_absolute_difference_in_changes_between_members_as_percent_of_their_mean_size": 2.8}, "RPBE against r²SCAN+rVV10": {"on_each_member's_sign": {"agree": 2, "disagree": 0}, "on_each_pair's_order": {"agree": 1, "disagree": 0}, "mean_difference": -1.05, "mean_absolute_difference_as_percent_of_the_mean_size": 33.6, "mean_absolute_difference_in_changes_between_members_as_percent_of_their_mean_size": 29.2}}}, {"quantity": "the energy to take up the last ligand from another reagent, in eV", "methods_and_checks": ["A model of a step in thermal atomic layer etching. Materials and reagents are varied systematically, so this pair needn't be a known or workable etch. Each value is the energy of its equation's right side less the left, so a large positive one is a very unfavourable step. What isn't in square brackets is a gas. Each gas is the one written molecule, though some would condense or form dimers, as those of Al and Ga do strongly. Plane-wave PAW DFT, with no zero-point terms. Learned potentials proposed the structures, r²SCAN+rVV10 converged them, and any other method is a single point on those. RPBE has no dispersion term, so can put a state that dispersion binds, as it does a large adsorbed molecule, far too high. This sort missed our check against the temperatures at which chlorosilanes and TiCl₄ begin to etch fluoride powders, which tests only an order. Over 17 cases, the energy of an atom's whole removal from one flat face in r²SCAN+rVV10 put 28 of 38 like pairs (74%) in the measured order, where the mark was 75% and chance gives 50%. Those cases rest on seven slabs, and no other ligand or sort of surface was tested. With two or more ligands on the atom, one search alone can miss a far lower form. "], "members": [{"member": "1", "note": "[surface] + Sn(acac)₂ → [Mg with 1 acac] + SnF(acac).", "r²SCAN+rVV10": -0.57, "HSE06-D3(BJ)": -0.68, "rev-vdW-DF2": -0.48, "RPBE": -0.17, "ωB97M-V": -0.6}, {"member": "2", "note": "[Mg with 1 acac] + Sn(acac)₂ → [Mg with 2 acac] + SnF(acac). By a learned potential, the surface with 2 acac on its Mg atom and 2 F fewer is metastable by about 1.1 eV.", "r²SCAN+rVV10": -0.01, "HSE06-D3(BJ)": -0.01, "rev-vdW-DF2": 0.04, "RPBE": 0.77, "ωB97M-V": -0.06}], "agreement": {"margin": 0.03, "all methods but RPBE": {"on_each_member's_sign": {"agree": 1, "disagree": 1}, "on_each_pair's_order": {"agree": 1, "disagree": 0}}, "all methods": {"on_each_member's_sign": {"agree": 1, "disagree": 1}, "on_each_pair's_order": {"agree": 1, "disagree": 0}}, "HSE06-D3(BJ) against r²SCAN+rVV10": {"on_each_member's_sign": {"agree": 1, "disagree": 0, "too_close_to_tell": 1}, "on_each_pair's_order": {"agree": 1, "disagree": 0}, "mean_difference": -0.055, "mean_absolute_difference_as_percent_of_the_mean_size": 19.0, "mean_absolute_difference_in_changes_between_members_as_percent_of_their_mean_size": 19.6}, "rev-vdW-DF2 against r²SCAN+rVV10": {"on_each_member's_sign": {"agree": 1, "disagree": 0, "too_close_to_tell": 1}, "on_each_pair's_order": {"agree": 1, "disagree": 0}, "mean_difference": 0.07, "mean_absolute_difference_as_percent_of_the_mean_size": 24.1, "mean_absolute_difference_in_changes_between_members_as_percent_of_their_mean_size": 7.1}, "ωB97M-V against r²SCAN+rVV10": {"on_each_member's_sign": {"agree": 1, "disagree": 0, "too_close_to_tell": 1}, "on_each_pair's_order": {"agree": 1, "disagree": 0}, "mean_difference": -0.04, "mean_absolute_difference_as_percent_of_the_mean_size": 13.8, "mean_absolute_difference_in_changes_between_members_as_percent_of_their_mean_size": 3.6}, "RPBE against r²SCAN+rVV10": {"on_each_member's_sign": {"agree": 1, "disagree": 0, "too_close_to_tell": 1}, "on_each_pair's_order": {"agree": 1, "disagree": 0}, "mean_difference": 0.59, "mean_absolute_difference_as_percent_of_the_mean_size": 203.4, "mean_absolute_difference_in_changes_between_members_as_percent_of_their_mean_size": 67.9}}}, {"quantity": "the energy of the whole removal from this site by that reagent, in eV", "methods_and_checks": ["A model of a step in thermal atomic layer etching. Materials and reagents are varied systematically, so this pair needn't be a known or workable etch. Each value is the energy of its equation's right side less the left, so a large positive one is a very unfavourable step. What isn't in square brackets is a gas. Each gas is the one written molecule, though some would condense or form dimers, as those of Al and Ga do strongly. Plane-wave PAW DFT, with no zero-point terms. Learned potentials proposed the structures, r²SCAN+rVV10 converged them, and any other method is a single point on those. RPBE has no dispersion term, so can put a state that dispersion binds, as it does a large adsorbed molecule, far too high. This sort missed our check against the temperatures at which chlorosilanes and TiCl₄ begin to etch fluoride powders, which tests only an order. Over 17 cases, the energy of an atom's whole removal from one flat face in r²SCAN+rVV10 put 28 of 38 like pairs (74%) in the measured order, where the mark was 75% and chance gives 50%. Those cases rest on seven slabs, and no other ligand or sort of surface was tested. With two or more ligands on the atom, one search alone can miss a far lower form. "], "members": [{"member": "1", "note": "[surface] + Sn(acac)₂ → [vacancy] + MgF(acac) + SnF(acac). In r²SCAN+rVV10 the vacancy can heal by 1.0 eV.", "r²SCAN+rVV10": 5.1, "HSE06-D3(BJ)": 4.82, "rev-vdW-DF2": 4.41, "RPBE": 3.11, "ωB97M-V": 4.9}, {"member": "2", "note": "[surface] + 2 Sn(acac)₂ → [vacancy] + Mg(acac)₂ + 2 SnF(acac). In r²SCAN+rVV10 the vacancy can heal by 1.0 eV.", "r²SCAN+rVV10": 4.16, "HSE06-D3(BJ)": 3.86, "rev-vdW-DF2": 3.56, "RPBE": 2.03, "ωB97M-V": 4.02}], "agreement": {"margin": 0.03, "all methods but RPBE": {"on_each_member's_sign": {"agree": 2, "disagree": 0}, "on_each_pair's_order": {"agree": 1, "disagree": 0}}, "all methods": {"on_each_member's_sign": {"agree": 2, "disagree": 0}, "on_each_pair's_order": {"agree": 1, "disagree": 0}}, "HSE06-D3(BJ) against r²SCAN+rVV10": {"on_each_member's_sign": {"agree": 2, "disagree": 0}, "on_each_pair's_order": {"agree": 1, "disagree": 0}, "mean_difference": -0.29, "mean_absolute_difference_as_percent_of_the_mean_size": 6.3, "mean_absolute_difference_in_changes_between_members_as_percent_of_their_mean_size": 2.1}, "rev-vdW-DF2 against r²SCAN+rVV10": {"on_each_member's_sign": {"agree": 2, "disagree": 0}, "on_each_pair's_order": {"agree": 1, "disagree": 0}, "mean_difference": -0.645, "mean_absolute_difference_as_percent_of_the_mean_size": 13.9, "mean_absolute_difference_in_changes_between_members_as_percent_of_their_mean_size": 9.6}, "ωB97M-V against r²SCAN+rVV10": {"on_each_member's_sign": {"agree": 2, "disagree": 0}, "on_each_pair's_order": {"agree": 1, "disagree": 0}, "mean_difference": -0.17, "mean_absolute_difference_as_percent_of_the_mean_size": 3.7, "mean_absolute_difference_in_changes_between_members_as_percent_of_their_mean_size": 6.4}, "RPBE against r²SCAN+rVV10": {"on_each_member's_sign": {"agree": 2, "disagree": 0}, "on_each_pair's_order": {"agree": 1, "disagree": 0}, "mean_difference": -2.06, "mean_absolute_difference_as_percent_of_the_mean_size": 44.5, "mean_absolute_difference_in_changes_between_members_as_percent_of_their_mean_size": 14.9}}}]}